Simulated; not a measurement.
{"material": "amorphous Zn₅₀Ga₂₇Si₁₇Ge₆ oxide", "nominal_atomic_percent": {"Ga": 11.42, "Ge": 2.54, "O": 57.72, "Si": 7.19, "Zn": 21.14}, "how_its_cells_were_made": "The learned potential PET-MAD-S 1.6 cooled 6 melts of about 98 atoms (starting temperature 2800 to 3300 K) at 61 to 73 K/ps, with its pressure corrected to DFT's, to 45% of their starting temperature, and then to 300 K in a few ps. VASP, in r²SCAN+rVV10 without spin, then relaxed each glass's atoms and volume at 0 K. Springs kept the hot anions from pairing. So fast a quench leaves more disorder than a real glass has, and the composition may really crystallise or unmix.", "cell": "Number 1 of 6. One cell's values scatter about the glass's.", "atoms_in_the_cell": {"Ga": 12, "Ge": 2, "O": 57, "Si": 7, "Zn": 21}, "structure": {"method": "A learned potential's quench, last relaxed in r²SCAN+rVV10 by our DFT code.", "cubic_cell_side_angstrom": 10.663, "positions_angstrom": {"Ga": [[6.4, 2.97, 8.38], [8.58, 5.93, 0.93], [0.5, 5.18, 1.93], [7.11, 5.44, 6.24], [7.68, 8.88, 1.53], [5.28, 6.12, 8.29], [4.61, 7.13, 5.09], [3.76, 4.67, 2.61], [9.99, 0.33, 1.03], [7.78, 7.7, 9.03], [4.02, 1.77, 1.51], [8.89, 2.82, 6.22]], "Ge": [[4.55, 9.43, 2.54], [0.88, 4.38, 6.43]], "O": [[4.45, 2.61, 8.41], [8.18, 3.2, 7.87], [6.49, 3.77, 10.05], [9.27, 4.72, 10.44], [10.21, 3.8, 2.83], [5.11, 0.94, 0.24], [5.72, 4.57, 7.18], [5.78, 8.83, 1.3], [1.96, 4.86, 2.99], [0.28, 5.38, 7.78], [3.48, 5.87, 8.93], [3.94, 6.21, 1.51], [0.31, 9.6, 1.82], [0.43, 5.53, 5.19], [8.33, 7.65, 0.28], [7.55, 9.17, 5.74], [8.86, 0.24, 7.53], [4.87, 8.59, 4.0], [8.22, 10.6, 1.59], [4.74, 0.48, 2.84], [7.47, 2.8, 1.7], [3.82, 9.15, 9.34], [10.41, 1.3, 2.65], [4.82, 7.25, 6.95], [1.33, 7.56, 2.84], [7.75, 6.37, 7.67], [1.8, 0.38, 9.4], [9.03, 7.06, 5.15], [3.03, 9.29, 1.7], [2.14, 0.03, 4.57], [10.59, 9.25, 5.04], [2.71, 7.45, 5.55], [4.3, 5.38, 4.31], [8.21, 4.35, 5.31], [2.6, 4.33, 6.65], [9.7, 6.29, 2.36], [6.53, 6.73, 4.97], [3.52, 0.26, 7.38], [4.93, 3.56, 1.53], [7.19, 9.52, 9.2], [10.5, 1.83, 10.61], [1.44, 7.97, 0.1], [6.11, 6.97, 9.64], [7.82, 1.32, 9.76], [9.54, 8.11, 8.19], [1.35, 5.13, 0.36], [9.68, 10.1, 9.98], [4.35, 2.16, 5.75], [3.18, 2.65, 3.06], [6.88, 5.39, 1.46], [8.02, 8.28, 3.22], [0.06, 2.88, 6.2], [1.76, 8.95, 7.8], [6.14, 1.19, 7.36], [2.29, 1.96, 0.78], [1.48, 3.06, 9.07], [8.35, 1.62, 4.94]], "Si": [[6.46, 3.87, 1.0], [1.56, 8.6, 1.61], [8.42, 10.64, 9.07], [7.67, 7.9, 4.76], [4.54, 1.49, 7.21], [2.77, 10.04, 8.55], [1.4, 1.81, 10.1]], "Zn": [[1.25, 2.65, 2.65], [6.88, 1.12, 0.86], [1.97, 6.3, 4.25], [8.81, 2.37, 3.16], [2.73, 6.42, 0.03], [4.24, 4.06, 5.67], [8.86, 2.97, 9.8], [3.08, 3.98, 8.55], [7.36, 0.39, 6.06], [0.27, 8.7, 9.4], [3.54, 1.2, 4.31], [9.48, 9.34, 6.58], [5.4, 9.87, 10.04], [9.64, 6.55, 6.99], [2.92, 7.29, 7.55], [9.48, 5.16, 4.11], [5.54, 6.8, 0.79], [1.88, 9.17, 5.6], [0.36, 0.1, 3.92], [0.31, 4.69, 9.53], [10.15, 7.96, 3.56]]}}, "density": {"method": "The volume that VASP's r²SCAN+rVV10 gave after the learned potential's quench.", "known_error": "It was 4% from the measured density (root mean square) in 45 oxide glasses and dense films.", "g_per_cm3": 4.74}, "thermal_conductivity": {"method": "Calculated by the harmonic theory of Allen and Feldman, in r²SCAN+rVV10 without spin, by our plane-wave PAW DFT code. That relaxed the cell's atoms again at its volume, to 0.003 eV/Å, and found its force constants by perturbation theory, at 500 eV and Γ. They were interpolated to 4×4×4 wavevectors, with the long-ranged forces of the Born charges. A mode's diffusivity sums its couplings to the others by the heat flux, and we gave that sum's delta function a Gaussian's standard deviation of 1.1 meV, which is four spacings of the lower half of the modes. The modes have Bose–Einstein statistics, and the structure is frozen at every temperature. Anharmonicity, the long free paths of sound waves, any electrons' heat and a film's interfaces are left out.", "known_error": "It usually reads low, and it failed its check on films. For about 55 bulk oxide glasses at room temperature, it gave a median 0.8 of the measured value, and 0.65 to 1.1 for eight in ten. About a quarter of those were measured as diffusivities, which we multiplied by our own heat capacities. For 19 oxide and nitride films the median was 0.8 too, but that range was 0.5 to 1.6, and it predicted the changes between one laboratory's films no better than assuming none. In–Zn and In–Ga–Zn oxides read 0.45 to 0.75, and no oxide of Hf or Zr could be checked. Other temperatures are nearly unchecked, and the cold values can be much lower still, as Si₃N₄'s was at 100 K.", "at_300_k_w_per_m_k": 0.713, "along_x_y_and_z_at_300_k_w_per_m_k": [0.752, 0.705, 0.681], "by_temperature_w_per_m_k": {"100 K": 0.426, "150 K": 0.547, "200 K": 0.624, "250 K": 0.676, "300 K": 0.713, "400 K": 0.758, "500 K": 0.783, "600 K": 0.799}}, "dielectric_response": {"method": "Perturbation theory in r²SCAN+rVV10 by our DFT code, on a shifted 2×2×2 mesh, with the ions' part from the harmonic modes at Γ. One soft mode can dominate that part in a cell.", "known_error": "These weren't themselves checked against measurements. In 356 oxide cells both constants were a median 2% above those of a method in VASP, whose static constant erred by about 25% against measured oxides. That one was 1.6 to 1.8 times too high for five of nine films with much La or Zr, and only 0.4 to 0.6 of the four highest measured constants, those of Nb₂O₅, SrTa₂O₆, LaLuO₃ and a bismuth borate.", "electronic_dielectric_constant": 3.37, "static_dielectric_constant": 11.2, "mean_born_charges_e": {"Ga": 2.94, "Ge": 3.24, "O": -1.9, "Si": 3.27, "Zn": 2.09}}, "run_times": ["r²SCAN+rVV10 relaxation, perturbation theory with a field and Allen–Feldman sums in our DFT code (99 atoms): 553 s on 16 vCPUs (AMD EPYC)."]}